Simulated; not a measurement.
{"formula": "Sc6MoO12", "space_group": "R-3", "property": "point defect", "of": {"defect": "Zr on Sc's site"}, "method": {"name": "r²SCAN supercell at one k-point, searched from several starting structures in PBEsol, corrected for its size, and set against HSE06's band edges", "program": "VASP 6.6.1, with our DFT code for the band edges and the permittivity, and pydefect 0.10.1 for the correction"}, "notes": ["Charges from +1 to −1 were calculated, in a supercell of 114 atoms whose images lie 11.0 Å apart. There, at one mean-value k-point, away from Γ, VASP relaxed ten defect structures with PBEsol, and then, with r²SCAN, the best at each charge that the defect held. A relaxation stops, often at its first step in the second functional, once it is predicted to gain under 4 meV more in the first or 8 meV in the second, and that gain is counted. One that runs out of steps may have up to 50 meV left. The size correction (after Kumagai and Oba) uses a static permittivity of 26 to 48 by axis.", "Only the nearest neighbours are listed, so longer bonds may be left out.", "The remaining notes are on the crystal's structure and ground state.", "The gap in r²SCAN is typically 20 to 30% too narrow, by our tests."], "caution": "Some of these results are doubtful; see the notes after them.", "values": {"stable_charges": null, "transition_levels": null, "formation_energy_with_fermi_level_at_valence_band_top_eV": null, "formation_energy_with_fermi_level_in_mid_gap_eV": null}, "structure": {"cell": {"a": 9.228, "c": 8.729}, "sites": [["Sc", "18f", 0.0336, 0.2504, 0.6391], ["Mo", "3a", 0, 0, 0], ["O", "18f", 0.0251, 0.185, 0.8798], ["O", "18f", 0.0245, 0.217, 0.3946]], "relaxed_in": "r²SCAN", "starting_structure": "a calculated one from the Alexandria database"}, "ground_state": {"method": "r²SCAN", "program": "our DFT code", "energy_above_hull_meV_per_atom": 9, "magnetic_order": "none"}, "notes_on_the_results": {"notes": ["The band edges are HSE06's, by our DFT code, 3.8 eV apart. Aligned by the mean electrostatic potential, HSE06's valence-band top lies 0.66 eV below r²SCAN's, and its conduction-band bottom 0.33 eV above r²SCAN's, whose gap is 2.81 eV with the supercell's settings. Unless it is said below, a deep level stays put while those edges move, so its depth changes by that edge's shift.", "The defect's levels aren't settled, since at a charge of −1 a run didn't finish or didn't settle.", "The study goes on without counting those runs of the defect, so none of the numbers below is settled. That leaves no calculated state at a charge of −1, though one there may be stable. It may lie far lower, so any formation energy below may be far too high, and any charge beyond those that were calculated is a guess. As the Fermi level rises through the gap, the defect's charge goes from +1 to 0. (+1/0) lies 2.89 eV above the valence-band top and 0.91 eV below the conduction-band bottom: its electron traps itself on a single Mo (one with 6 O neighbours). That comes from the closed shell's own orbital, counted from the band edge, which avoids the self-interaction that spreads such a carrier. This level moves with that edge, so HSE06's shift is no part of its depth. A missing state could only deepen the donor level.", "At a charge of +1, it has 7 O at 2.04 to 2.39 Å, where Sc had 6 O at 2.03 to 2.21 Å. At a charge of 0 the defect has the trapped electron. 71% of its orbital is on one Mo, with 6% on one O nearby. The Mo's 6 bonds to O, of 1.85 to 2.01 Å, lengthen by between 0.00 and 0.10 Å.", "Formation energy, not settled: −1.16 eV with the Fermi level in mid-gap (−3.06 eV at the valence-band top and −0.16 eV at the conduction-band bottom), under the conditions of growth that favour the defect most, with chemical potentials, counted from the elements at 0 K, of −6.52 eV for Zr and −6.11 eV for Sc, in equilibrium with solid Sc₂O₃ from the Materials Project, solid Sc₂Mo₃O₁₂ from the Materials Project, solid MoO₂ from the Materials Project and solid ZrO₂ from the Materials Project. Where the energy is below zero, the defect would form until it had moved the Fermi level. These energies put the crystal 9 meV per atom above its competing phases of other formulas, which is within the functional's error, so it is taken as level with them, which narrows the chemical potentials' range or fixes them.", "At a charge of 0 the defect can capture a hole from the valence-band top, which frees 2.89 eV. Its luminescence isn't settled, since its levels aren't, so these numbers are only for information. The atoms then move, by 1.8 amu^½ Å in mass-weighted distance, and give 0.85 eV to phonons, so the emission peaks at 2.04 eV. Of that relaxation, 0.29 eV is the correction for the cell's size, mostly for the ions' polarisation beyond it. The motion and its forces are only those within the cell. By the forces that set off that motion, the phonons' mean energy is 73 meV, and so the Huang–Rhys factor is 12. That makes the band 0.59 eV wide at half its height in the cold, and 0.62 eV at 300 K. The two states' parabolas cross 1.2 eV up, which is the classical barrier to capture without light. Any error in HSE06's gap passes into these energies.", "At a charge of −1 at least one starting structure didn't settle, or rearranged the whole cell, and is left out. Where Zr has a partly filled d or f shell, its levels are less sure, since r²SCAN misplaces such a shell. At a charge of −1 the extra electrons spread widely from each of the search's usual starting structures that settled in PBEsol, whose conduction band lies too low. So four distorted starting structures were relaxed again at a k-point where that band lies 0.07 eV higher. None gave a settled structure with those electrons localised in the gap. A DX centre isn't ruled out."], "on_the_method": {"known_error": "Twenty donors' levels were 0.15 eV from measured ones on average, but the seven deeper than 0.1 eV were 0.4 off and the worst 1.4; formation energies were 0.5 eV off for Schottky and Frenkel pairs, nearly all in halides, and a like calculation of neutral oxygen vacancies was 0.8 eV off."}}, "run_times": {"this_property": ["Our DFT code, r²SCAN single point (19 atoms, 54 k-points): 12 s on 4 vCPUs (Intel Xeon 6975P-C).", "Our DFT code, HSE06 single point with band energies (19 atoms, 54 k-points, bands at 6 k-points): 1.7 min on 16 vCPUs (AMD EPYC).", "Our DFT code, r²SCAN single point with band energies (19 atoms, 100 k-points, bands at 4 k-points): 14 s on 4 vCPUs (Intel Xeon Platinum 8488C).", "Our DFT code, r²SCAN DFPT Γ-point phonons, permittivity and Born charges with their ground state (19 atoms, 81 k-points, further k-points of its own for the field's response): 41 s on 16 vCPUs (AMD EPYC).", "pydefect, finite-size charge corrections, 13 runs: 2 to 3 s each on 4 vCPUs, summing to 29 s.", "Its runs, timed or not, include those on the perfect crystal, and any on an element, but not those behind its hull of competing phases."]}}